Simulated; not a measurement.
{"material": "amorphous Ge₂₈As₂₃Te₃₀Se₁₉", "family": "infrared chalcogenide glasses", "design": {"base": "As", "second": "Se", "second_percent": 19, "third": "Ge", "third_percent": 28, "fourth": "Te", "fourth_percent": 30}, "nominal_atomic_percent": {"As": 23.0, "Ge": 28.0, "Se": 19.0, "Te": 30.0}, "method": "One cell of this glass, which learned potentials quenched from the melt and DFT then relaxed. One cell's values scatter about the glass's. The melts were cooled under a load, which was chosen to bring six trial glasses near their measured densities. So fast a quench leaves more disorder than a real glass has, and the composition may really crystallise or unmix. VASP then calculated the cells in r²SCAN+rVV10 at one k-point, without spin. A cell counts as relaxed if no force is over 0.15 eV/Å. A learned potential proposes how the ions follow a strain or a field, and directions in which it slides are pinned. That can leave one cell's modulus a fifth too high. The moduli are Voigt's averages, an upper bound. Neighbours are counted within 0.4 Å of the sum of their covalent radii but not across four-membered rings, and their means are over the atoms. The mean bond length averages each kind of bond's median. The formation energy is from the elements' crystals and molecules, whose runs had their own cutoff and k-meshes, with no correction. The electrons' responses are plain r²SCAN's. The spectrum is of independent electrons on a finer mesh, with the empty bands raised by HSE06's shift. Tauc's line is fitted where α is 100,000 to 400,000 per cm. The index is at 1550 nm, from that spectrum alone. The index leaves out the defects' absorption, below the Tauc gap or under 0.25 eV in r²SCAN. A nearly gapless cell's index can be a fifth from the others'.", "check_against_measurements": {"summary": "Against measurements on chalcogenide films and glasses, this method's mean error, and its root-mean-square error in a change, were: density 3% low and 4% (32 cases, and 1 with no value); Young's modulus 14% low and 20% (32 cases); index 7% high and 11% (18 cases); dielectric constant κ 4% high and 24% (8 cases, and 2 with no value); Tauc gap 22% low and 29% (27 cases). Over amorphous materials of all sorts, they were 1% high and 2% for 50 bond lengths, and 1% high and 13% for 53 coordination numbers. Between like materials the Tauc gap did no better than predicting no change. There were too few cases to judge dielectric constant κ. No formation energy or thermal conductivity was compared.", "properties": {"density": {"bar": "met", "least_change_taken_as_resolved": "10%"}, "Young's modulus": {"bar": "missed, with an error in a change of 20%, against a bar of 13% and 44% for predicting no change", "least_change_taken_as_resolved": "22%"}, "refractive index": {"bar": "missed, with an error in a change of 11%, against a bar of 3.5% and 22% for predicting no change", "least_change_taken_as_resolved": "13%"}, "mean bond length": {"bar": "missed, with an error in a change of 2.7% among films, against a bar of 2% and 22% for predicting no change", "least_change_taken_as_resolved": "4%"}, "mean coordination number": {"bar": "missed, with an error in a change of 13% (15% among films), against a bar of 10% and 69% for predicting no change", "least_change_taken_as_resolved": "17%"}}, "failed": {"Tauc gap, between like materials": "an error in a change of 29%, against a bar of 9% and 24% for predicting no change"}}, "atoms_in_the_cell": {"As": 24, "Ge": 29, "Se": 20, "Te": 31}, "density_g_per_cm3": 4.98, "youngs_modulus_gpa": 23.859, "mean_coordination": 2.788, "mean_bond_length_angstrom": 2.534, "formation_energy_ev_per_atom": -0.002, "static_dielectric_constant": 19.598, "refractive_index": 3.861, "tauc_gap_ev": 0.705, "bulk_modulus_gpa": 17.672, "shear_modulus_gpa": 9.357, "electronic_dielectric_constant": 12.54, "hse06_gap_between_levels_at_gamma_ev": 0.874, "failures": [], "structure_from_the_learned_potential": {"cubic_cell_side_angstrom": 14.6, "positions_angstrom": {"As": [[5.507, 0.477, 8.59], [14.434, 10.369, 1.87], [2.323, 5.813, 14.132], [6.19, 12.865, 9.387], [1.05, 4.514, 2.768], [3.198, 10.047, 3.552], [12.28, 9.232, 8.487], [3.726, 1.51, 12.133], [13.829, 7.332, 0.515], [4.073, 10.906, 9.381], [2.897, 11.584, 7.304], [6.067, 6.348, 9.946], [1.797, 1.649, 4.952], [9.416, 0.276, 8.39], [4.202, 14.177, 1.343], [10.029, 3.109, 1.724], [1.544, 2.09, 2.518], [4.209, 9.035, 12.386], [4.636, 0.164, 6.287], [10.607, 0.883, 2.605], [13.015, 5.07, 14.457], [0.845, 7.562, 13.228], [7.004, 11.743, 7.362], [11.786, 8.559, 14.312]], "Ge": [[3.449, 0.417, 9.928], [6.508, 5.23, 6.342], [4.969, 6.644, 12.135], [2.801, 5.847, 5.533], [7.933, 7.848, 14.004], [9.083, 10.389, 1.54], [12.243, 3.42, 5.867], [9.942, 7.029, 10.833], [12.853, 1.896, 11.418], [9.487, 4.094, 3.893], [11.145, 0.347, 0.25], [5.612, 3.933, 9.693], [2.635, 12.682, 10.37], [8.233, 13.736, 6.577], [11.542, 13.514, 8.114], [14.25, 0.447, 5.169], [10.005, 10.614, 5.951], [13.847, 13.394, 11.521], [2.881, 9.562, 5.929], [11.014, 7.099, 8.561], [4.946, 12.362, 6.204], [3.533, 3.653, 8.347], [1.327, 11.656, 3.314], [10.148, 7.771, 5.02], [4.005, 7.126, 8.829], [8.044, 13.02, 14.241], [11.783, 12.559, 14.582], [4.236, 14.024, 13.437], [11.954, 7.609, 12.068]], "Se": [[12.591, 1.933, 13.953], [9.87, 2.63, 5.72], [11.701, 14.217, 10.929], [13.794, 11.99, 13.467], [1.983, 1.895, 8.702], [10.018, 6.976, 0.285], [2.593, 12.412, 12.73], [0.484, 0.756, 11.772], [13.058, 9.268, 10.781], [8.204, 12.745, 1.956], [6.911, 9.464, 0.752], [2.182, 5.613, 8.533], [11.904, 9.333, 5.334], [3.08, 5.225, 11.93], [8.429, 9.436, 4.505], [6.093, 12.5, 13.005], [2.664, 8.981, 14.202], [13.257, 5.572, 12.111], [4.362, 3.842, 6.064], [9.199, 6.928, 7.026]], "Te": [[8.828, 0.885, 13.613], [6.827, 0.59, 4.943], [0.573, 8.462, 6.085], [4.936, 8.03, 6.537], [7.313, 3.124, 7.886], [1.662, 13.546, 1.556], [12.977, 1.809, 3.237], [14.559, 12.462, 5.439], [0.709, 3.966, 5.56], [6.133, 2.464, 11.773], [8.487, 13.535, 10.416], [12.236, 11.719, 2.406], [9.852, 11.323, 13.334], [10.381, 13.069, 5.233], [7.025, 4.797, 3.678], [13.101, 1.19, 7.407], [9.299, 4.59, 11.445], [8.145, 8.788, 11.524], [6.467, 5.716, 14.038], [5.264, 11.587, 3.75], [2.518, 8.83, 10.285], [11.392, 5.898, 3.74], [0.711, 3.754, 14.405], [14.56, 8.103, 3.226], [3.408, 5.619, 2.836], [10.012, 3.792, 8.916], [7.575, 2.295, 1.24], [4.064, 2.225, 1.768], [0.248, 12.162, 9.469], [9.941, 10.527, 8.574], [12.687, 5.109, 8.489]]}}, "structure_relaxed_by_dft": {"cubic_cell_side_angstrom": 14.655, "positions_angstrom": {"As": [[5.495, 0.561, 8.553], [14.51, 10.314, 1.906], [2.209, 5.833, 14.149], [6.199, 13.003, 9.395], [1.058, 4.407, 2.8], [3.257, 10.106, 3.459], [12.235, 9.168, 8.65], [3.702, 1.519, 12.155], [13.728, 7.235, 0.552], [3.921, 10.926, 9.51], [2.943, 11.278, 7.264], [6.134, 6.471, 10.075], [1.74, 1.723, 5.095], [9.505, 0.282, 8.355], [4.272, 14.089, 1.307], [10.193, 3.156, 1.713], [1.633, 1.979, 2.607], [3.986, 9.143, 12.543], [4.583, 0.118, 6.298], [10.603, 0.925, 2.682], [12.989, 5.002, 14.353], [0.685, 7.631, 13.334], [7.03, 11.822, 7.423], [11.702, 8.477, 14.38]], "Ge": [[3.425, 0.519, 9.889], [6.608, 5.202, 6.178], [4.812, 6.798, 12.133], [3.068, 5.801, 5.545], [7.82, 7.934, 14.08], [9.116, 10.431, 1.466], [12.323, 3.615, 6.039], [9.853, 6.946, 10.931], [12.551, 1.783, 11.454], [9.609, 4.14, 3.889], [11.092, 0.273, 0.343], [5.729, 4.081, 9.837], [2.557, 12.859, 10.286], [8.297, 13.765, 6.569], [11.662, 13.575, 8.219], [14.222, 0.541, 5.19], [10.152, 10.69, 5.992], [13.89, 13.467, 11.489], [3.179, 9.322, 5.785], [11.047, 6.965, 8.687], [4.929, 12.359, 6.279], [3.726, 3.8, 8.382], [1.373, 11.7, 3.289], [10.337, 7.798, 5.16], [4.298, 7.606, 8.675], [8.066, 13.073, 14.229], [11.807, 12.571, 14.646], [4.25, 14.095, 13.423], [11.876, 7.58, 12.11]], "Se": [[12.726, 1.609, 13.976], [9.927, 2.762, 5.761], [11.662, 14.07, 10.898], [13.877, 12.186, 13.532], [2.032, 2.139, 8.76], [9.855, 6.986, 0.368], [2.561, 12.558, 12.66], [0.279, 0.918, 11.438], [12.904, 9.395, 10.977], [8.302, 12.831, 1.885], [6.882, 9.616, 0.754], [2.54, 5.863, 8.422], [12.089, 9.377, 5.52], [3.017, 5.233, 11.98], [8.654, 9.434, 4.53], [6.115, 12.571, 12.972], [2.44, 9.003, 14.403], [13.226, 5.556, 12.007], [4.593, 3.713, 6.065], [9.258, 6.94, 7.113]], "Te": [[8.896, 0.869, 13.634], [6.804, 0.581, 5.013], [0.86, 8.158, 6.039], [5.336, 7.72, 6.024], [7.593, 3.292, 8.136], [1.771, 13.337, 1.299], [13.066, 1.696, 3.108], [0.119, 12.64, 5.426], [0.772, 4.099, 5.64], [6.105, 2.474, 11.871], [8.414, 13.804, 10.443], [12.315, 11.686, 2.412], [9.879, 11.326, 13.336], [10.388, 13.091, 5.098], [7.154, 4.853, 3.459], [13.128, 1.266, 7.458], [9.142, 4.664, 11.973], [8.119, 8.828, 11.589], [6.211, 5.919, 14.165], [5.275, 11.7, 3.791], [2.222, 9.185, 10.607], [11.499, 5.971, 3.766], [0.642, 3.73, 14.438], [0.092, 8.06, 3.293], [3.351, 5.635, 2.763], [9.885, 3.126, 9.849], [7.686, 2.631, 1.211], [4.202, 1.987, 2.086], [0.164, 12.216, 9.421], [9.974, 10.614, 8.618], [12.982, 5.378, 8.215]]}}, "run_times": ["melt and quench on a learned NEP in LAMMPS, and an anneal on PET-MAD-S 1.6, 6 runs (96 to 104 atoms): 970 to 1,148 s each on 4 vCPUs (AMD EPYC).", "r²SCAN+rVV10 relaxation in VASP, 6 runs (96 to 104 atoms): 330 to 967 s each on 16 vCPUs (AMD EPYC, Intel Xeon).", "r²SCAN response to a field in VASP, 4 runs (96 to 104 atoms): 1,526 to 2,814 s each on 16 vCPUs (AMD EPYC, Intel Xeon).", "r²SCAN+rVV10 force constants in VASP, 4 runs (96 to 104 atoms): 473 to 683 s each on 16 vCPUs (AMD EPYC, Intel Xeon).", "r²SCAN+rVV10 elastic constants in VASP, 6 runs (96 to 104 atoms): 668 to 1,226 s each on 16 vCPUs (AMD EPYC, Intel Xeon).", "HSE06 levels in VASP, 4 runs (96 to 104 atoms): 202 to 267 s each on 16 vCPUs (AMD EPYC, Intel Xeon).", "r²SCAN optical spectrum in VASP, 4 runs (96 to 104 atoms): 410 to 936 s each on 16 vCPUs (AMD EPYC, Intel Xeon)."]}